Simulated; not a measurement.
{"formula": "Rb5Hg3F12", "space_group": "P-62m", "property": "magnetic ground state among collinear orders", "method": {"name": "r²SCAN", "program": "dft", "known_error": "On oxides and halides that come out as metals without a U in our tests, it told rightly whether a magnet has a net moment or is an antiferromagnet in 25 of 44, and gave moments to 32 of 38 that have no magnetic order. Its competing phases and elements may have used any of our builds. Put on one zero, their energies agreed within 0.13 meV per atom in nine of ten, but about one magnetic run in fifty ended in another state."}, "notes": ["The moments are spins alone, and a site's is that within a sphere whose radius is about 0.4 of its atom's shortest bond.", "A label such as F1 counts that element's sites, in the structure's order.", "The values with spin–orbit coupling rest on a further run, with no atom moved and the spins started along c. All the others leave it out.", "Without a U, r²SCAN can turn an insulating oxide or halide with moments into a metal.", "r²SCAN can give a metal moments that are too large, or that the real one lacks, and can choose the wrong order."], "caution": "Some of these results are doubtful; see the notes after them.", "structure": {"cell": {"a": 10.978, "c": 3.767}, "sites": [["Rb", "2c", "1/3", "2/3", 0], ["Rb", "3f", 0.2785, 0, 0], ["Hg", "3g", 0.6574, 0, 0.5], ["F", "3f", 0.5287, 0, 0], ["F", "3f", 0.788, 0, 0], ["F", "6k", 0.2188, 0.4431, 0.5]], "relaxed_in": "r²SCAN", "starting_structure": "a calculated one from the Alexandria database"}, "values": {"magnetic_order": "ferromagnetic", "kind_of_order_is_decided_in_this_method": false, "net_moment_μB_per_formula_unit": 1.0, "magnetisation_T": 0.03, "site_moments_μB": {"Hg": 0.11, "F1": 0.04, "F2": 0.05, "F3": 0.07}, "spin_polarisation_at_fermi_level_percent": -100, "whole_band_gap_of_the_insulating_spin_eV": 3.41, "with_spin_orbit": {"net_spin_moment_μB_per_formula_unit": 0.96}, "without_it_on_the_same_k_points": {"net_spin_moment_μB_per_formula_unit": 1.0}, "list_of_orders": [{"order": "parallel spins", "energy_meV_per_magnetic_atom": 0}, {"order": "no moments", "energy_meV_per_magnetic_atom": 21}]}, "ground_state": {"method": "r²SCAN", "program": "dft", "energy_above_hull_meV_per_atom": 3}, "notes_on_the_results": {"notes": ["By their coarse meshes of k-points, the list's energies can be several meV off.", "The polarisation is averaged over about 0.1 eV, and is negative since it favours the minority spin.", "The magnetic order is undecided, since a rougher run with opposed spins, which are slight within the atomic spheres, ended near or below parallel spins and wasn't followed up. The values are for the lowest of the other states.", "No state is clearly lower than this one, of those found from seven collinear starts. The list's distances and energies, per Hg, are from rougher runs with fewer k-points, on the structure relaxed from parallel spins. With the full k-points, and relaxed only where that promised a gain, the best other state lies 21 meV per Hg higher. One rougher run, whose opposed spins are slight within the atomic spheres, ended level with parallel spins, and isn't counted among the other states. So parallel spins may lead by less or not at all.", "It is a half-metal, with its gap in the majority spin."]}}